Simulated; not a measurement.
{"formula": "C16H13NO4", "space_group": "P-1", "property": "spin–orbit splittings at the band edges", "method": {"name": "r²SCAN with spin–orbit coupling", "program": "dft", "known_error": "In our tests on 11 semiconductors with no atom heavier than tellurium, r²SCAN's split-off energies were typically 5% under the measured ones (in Carrier and Wei, arXiv:cond-mat/0403409), while its gaps are usually too narrow, and its spin splittings have had only one test against measurement (Sakano et al., arXiv:1205.3005)."}, "notes": ["The bands, and so the gap, were made self-consistent with spin–orbit coupling, with no atom moved.", "The crystal has an inversion, which with time reversal keeps every level twofold, so no band's spins are split.", "Coordinates of k are in the reciprocal axes of the conventional cell."], "caution": "The crystal's structure or ground state is in some doubt; see the notes after the results.", "structure": {"cell": {"a": 8.189, "b": 8.58, "c": 9.185, "alpha": 95.38, "beta": 98.32, "gamma": 101.57}, "sites": [["C", "2i", 0.0219, 0.4452, 0.294], ["C", "2i", 0.0245, 0.5996, 0.2529], ["C", "2i", 0.0765, 0.3019, 0.6807], ["C", "2i", 0.1204, 0.3474, 0.2378], ["C", "2i", 0.12, 0.168, 0.7256], ["C", "2i", 0.1311, 0.6532, 0.153], ["C", "2i", 0.1843, 0.059, 0.6223], ["C", "2i", 0.1858, 0.0227, 0.9257], ["C", "2i", 0.2241, 0.3999, 0.1371], ["C", "2i", 0.2263, 0.5526, 0.0978], ["C", "2i", 0.3082, 0.1248, 0.5301], ["C", "2i", 0.3143, 0.032, 0.3981], ["C", "2i", 0.426, 0.2697, 0.5757], ["C", "2i", 0.4331, 0.0852, 0.3108], ["C", "2i", 0.4495, 0.7704, 0.6432], ["C", "2i", 0.4518, 0.6797, 0.5103], ["H", "2i", 0.0598, 0.5995, 0.629], ["H", "2i", 0.1157, 0.23, 0.2735], ["H", "2i", 0.1174, 0.336, 0.579], ["H", "2i", 0.1386, 0.7704, 0.1176], ["H", "2i", 0.1644, 1.0315, 0.0401], ["H", "2i", 0.1546, 0.8979, 0.8761], ["H", "2i", 0.2249, 0.918, 0.3675], ["H", "2i", 0.3037, 0.3276, 0.0925], ["H", "2i", 0.318, 0.0753, 0.9223], ["H", "2i", 0.3589, 0.5688, 0.4732], ["H", "2i", 0.3561, 0.73, 0.7114], ["H", "2i", 0.4239, 0.3409, 0.6792], ["H", "2i", 0.4371, 0.0135, 0.2081], ["O", "2i", 0.0764, 0.1127, 0.8507], ["O", "2i", 0.1278, 0.9142, 0.6148], ["O", "2i", 0.3652, 0.5108, 0.9016], ["O", "2i", 0.3851, 0.7561, -0.0032], ["N", "2i", 0.3333, 0.6104, 0.9915]], "relaxed_in": "r²SCAN+rVV10", "starting_structure": "a measured one from the Crystallography Open Database"}, "values": {"r²SCAN_gap_without_the_coupling_eV": 1.97, "r²SCAN_gap_with_the_coupling_eV": 1.97, "valence_top_at": "zone-boundary point k = (0, 0.5, −0.5)", "conduction_bottom_at": "zone-boundary point k = (0, 0.5, 0)", "valence_spin_splitting_meV": 0, "valence_spin_splitting_coefficient_α_eV_Å": 0, "conduction_spin_splitting_meV": 0, "conduction_spin_splitting_coefficient_α_eV_Å": 0}, "ground_state": {"method": "r²SCAN+rVV10", "program": "dft", "energy_above_hull_meV_per_atom": 333, "magnetic_order": "none"}, "notes_on_the_results": {"notes": ["Without the coupling, neither edge is a threefold level that lies clear of the other bands, so no split-off energy is given.", "The remaining notes are on the crystal's structure and ground state.", "Its volume ends 8% smaller than in the measured structure from which it began. The calculation leaves out thermal and zero-point expansion.", "In our tests on crystals of molecules, so narrow a gap in r²SCAN+rVV10 was typically 25 to 40% narrower than HSE06's, which may itself be too narrow."]}, "run_times": {"this_property": ["r²SCAN single point, 2 runs (68 atoms): 12 s (18 k-points) and 41 s (75 k-points) on 16 vCPUs (Intel Xeon).", "r²SCAN single point with band energies, 2 runs (68 atoms, 18 k-points): 21 s (bands at 22 k-points) and 66 s (bands at 78 k-points) on 16 vCPUs (Intel Xeon).", "r²SCAN+SOC single point with band energies (68 atoms, 18 k-points, with a search for the band edges over many further k-points): 25 s on 16 vCPUs (Intel Xeon).", "Together these used 44 vCPU-minutes."]}}